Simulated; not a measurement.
{"formula": "ThSb", "space_group": "Fm-3m", "property": "orbital make-up of the electronic states", "method": {"name": "r²SCAN+rVV10, with Löwdin's projections of the states", "program": "our DFT code", "known_error": "In our tests on 61 crystals, our DFT code and VASP agreed within 0.05 eV on a centre and 1 point on a share nine times in ten, but another choice of orbitals often changes a share by 10 to 60% of itself, and typically moves a centre by 0.1 eV, or by 0.3 for an early metal's d and 0.7 for a metal's p."}, "notes": ["Our DFT code projects the states on free atoms' orbitals, made orthogonal by Löwdin's method, and our own script averages over energy, so counts and shares are approximate.", "A shell's centre is the mean energy of the middle 80% of its filled states, over all its element's atoms, and its marks are the means around their 10% and 90% points. Its count includes its share of the bonds, so a formally empty shell has one too.", "Energies are from the Fermi level, and states are counted down to −12 eV, or −17 for Th 6d, Sb 5s and Sb 5p. A shell may have gaps between its marks, so its centre is a mean and needn't be a level. Weight in a distant band can pull a mark far out, and the centre too.", "Densities of states are of both spins, and are converged to about 5%, except beside narrow peaks and in dips. Those at the Fermi level are averaged over about 0.1 eV, so beside a steep edge they take in its tail.", "The rest of the states lies in shells that aren't named, such as most elements' outer s, or in no orbital, as between the atoms. Most metals' empty p shells aren't projected on, so their neighbours' counts and shares take in part of that weight.", "The d shell of Th is wide enough to take in part of the neighbours' states, so its weight in the filled states and at the Fermi level can be too high.", "The f shell of Th is empty in the free atom, so its count is mixed in from other states, and its weight in the filled states and at the Fermi level depends much on the projection.", "These states are calculated without spin–orbit coupling, which would split Sb 5p, Th 5f and Th 6d."], "values": {"filled_shells": {"Th 6d": {"electrons_per_atom": 2.8, "centre_eV": null, "lower_mark_eV": null, "upper_mark_eV": -0.4}, "Th 5f": {"electrons_per_atom": 0.5, "centre_eV": -1.65, "lower_mark_eV": -4.5, "upper_mark_eV": -0.1}, "Sb 5s": {"electrons_per_atom": 1.4, "centre_eV": -9.72, "lower_mark_eV": -10.2, "upper_mark_eV": -8.8}, "Sb 5p": {"electrons_per_atom": 3.6, "centre_eV": -3.04, "lower_mark_eV": -4.3, "upper_mark_eV": -2.1}}, "states_at_the_fermi_level_per_eV_per_atom": 0.73, "mean_states_per_eV_per_atom_in_ranges_from_the_fermi_level": {"−1.5 to 0 eV": 0.33, "−0.3 to 0 eV": 0.64, "0 to 0.3 eV": 0.77, "0 to 1.5 eV": 1.83}, "shares_at_the_fermi_level_percent": {"Th 6d": 55, "Th 5f": 32, "Sb 5p": 7, "the rest": 5}, "states_at_the_fermi_level_per_eV_per_atom_of_its_element": {"Th 6d": 0.81, "Th 5f": 0.47, "Sb 5s": 0.006, "Sb 5p": 0.099}}, "structure": {"cell": {"a": 6.351}, "sites": [["Th", "4a", 0, 0, 0], ["Sb", "4b", 0.5, 0.5, 0.5]], "relaxed_in": "r²SCAN+rVV10", "starting_structure": "a measured one from the Crystallography Open Database"}, "ground_state": {"method": "r²SCAN+rVV10", "program": "our DFT code", "energy_above_hull_meV_per_atom": 0, "magnetic_order": "none"}, "notes_on_the_results": {"notes": ["Part of Th 6d lies far down, among the s bands, which pull its lower mark down to −7.7 eV, and can pull its centre too, which comes out at −2.87 eV, so neither is given as a value.", "Within 1.5 eV of the Fermi level the density of states, per eV and atom and averaged over about 0.1 eV, is highest (4.74) at the upper end of that range. Within 1.5 eV of the Fermi level it is lowest (0.071) at −1.45 eV."]}, "run_times": {"this_property": ["Our DFT code, r²SCAN+rVV10 single point with density of states (2 atoms, 10×10×10 k-mesh, 18×18×18 k-mesh for the density of states): 8 s on 4 vCPUs (AMD EPYC)."]}}